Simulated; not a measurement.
{"formula": "MnRhTiSe4", "space_group": "Cm", "property": "relaxed structure and formation energy", "method": {"name": "r²SCAN", "program": "dft", "known_error": "On magnetic metals in our tests, it missed measured formation enthalpies by 0.08 eV per atom and volumes by 2% on average. Its competing phases and elements may have used any of our builds. Put on one zero, their energies agreed within 0.13 meV per atom in nine of ten, but about one magnetic run in fifty ended in another state."}, "notes": ["A learned potential took the relaxation's first steps, and DFT finished it. No distortion of lower symmetry was looked for, except any that an order of spins or orbitals brings, so the crystal may be unstable against one.", "The hull is built from a list of measured and predicted phases of these elements, in the same method. Most of those were relaxed by a learned potential and then loosely by DFT, which in a few left the potential's cell as it was.", "In our tests the cohesive energies of 22 transition metals missed by 0.4 eV per atom on average, and a compound carries its elements' errors in proportion.", "The states at the Fermi level are averaged over about 0.1 eV.", "A label such as Se1 counts that element's sites, in the structure's order.", "Our list of phases has no other structure of this formula, so none was compared.", "Without a U, r²SCAN can turn an insulating sulfide or selenide with moments into a metal, as r²SCAN did GaV₄S₈ in our tests, though most such metals had no gap in HSE06 either.", "r²SCAN can give a metal moments that are too large, or that the real one lacks, and can choose the wrong order."], "values": {"formation_energy_eV_per_atom": -0.913, "energy_above_hull_meV_per_atom": 39, "cohesive_energy_eV_per_atom": 4.27, "band_gap_eV": 0.0, "states_at_fermi_level_per_eV_per_atom": 0.3, "unenhanced_sommerfeld_coefficient_mJ_per_K2_per_mol_of_atoms": 0.71, "density_g_per_cm3": 6.25, "volume_Å3_per_atom": 19.8, "magnetic_order": "ferrimagnetic", "kind_of_order_is_decided_in_this_method": true, "net_moment_μB_per_formula_unit": 4.08, "dimensions_of_bonding": 3, "is_polar": true, "nearest_neighbours_Å": {"Ti–Se": 2.42, "Rh–Se": 2.5, "Mn–Se": 2.6}, "neighbours": {"Mn": "6 Se (1 at 2.60, 3 at 2.66 and 2 at 2.70 Å), 1 Rh at 3.14 Å and 1 Ti at 3.16 Å [MnSe₆ octahedron, angles 84 to 95°]", "Rh": "6 Se at 2.50 to 2.64 Å and 2 Ti at 3.09 Å [RhSe₆ octahedron, angles 81 to 102°]", "Ti": "6 Se at 2.42 to 2.80 Å, 2 Rh at 3.09 Å and 1 Mn at 3.16 Å [TiSe₆ octahedron, uneven bonds, angles 77 to 105°]", "Se1": "2 Ti at 2.50 Å, 1 Rh at 2.53 Å and 1 Mn at 2.60 Å", "Se2": "1 Rh at 2.64 Å, 2 Ti at 2.67 Å and 2 Mn at 2.70 Å", "Se3": "2 Rh at 2.60 Å, 2 Mn at 2.66 Å and 1 Ti at 2.80 Å", "Se4": "1 Ti at 2.42 Å, 2 Rh at 2.50 Å and 1 Mn at 2.66 Å"}, "shortest_distances_of_other_pairs_Å": {"Mn–Mn": 3.62, "Rh–Rh": 3.62, "Ti–Ti": 3.62}, "lowest_mixture_of_other_formulas": [{"formula": "MnTi4Se8", "space_group": "C2/m", "share_of_atoms": 0.458, "formation_energy_eV_per_atom": -1.283, "structure_is_by_analogy": true}, {"formula": "Rh3Se4", "space_group": "C2/m", "share_of_atoms": 0.319, "formation_energy_eV_per_atom": -0.495, "structure_is_by_analogy": true}, {"formula": "MnSe", "space_group": "F-43m", "share_of_atoms": 0.215, "formation_energy_eV_per_atom": -0.94, "structure_is_from": "the Materials Project"}, {"formula": "TiRh3", "space_group": "Pm-3m", "share_of_atoms": 0.008, "formation_energy_eV_per_atom": -0.671, "structure_is_from": "the Materials Project"}], "energy_above_that_mixture_meV_per_atom": 39}, "structure": {"cell": {"a": 13.627, "b": 3.622, "c": 6.224, "beta": 115.57}, "sites": [["Mn", "2a", 0, 0, 0], ["Rh", "2a", 0.2539, 0, 0.2916], ["Ti", "2a", 0.7456, 0, 0.6854], ["Se", "2a", 0.1146, 0, 0.4598], ["Se", "2a", 0.3567, 0, 0.0163], ["Se", "2a", 0.6402, 0, 0.985], ["Se", "2a", 0.8812, 0, 0.5307]], "relaxed_in": "r²SCAN", "before_relaxation": {"source": "a calculated one from the Open Quantum Materials Database", "space_group": "Cm", "cell": {"a": 13.323, "b": 3.612, "c": 6.278, "beta": 116.73}, "sites": [["Mn", "2a", 0, 0, 0], ["Rh", "2a", 0.2548, 0, 0.2989], ["Ti", "2a", 0.745, 0, 0.6814], ["Se", "2a", 0.1076, 0, 0.4513], ["Se", "2a", 0.3575, 0, 0.0179], ["Se", "2a", 0.637, 0, 0.9791], ["Se", "2a", 0.8889, 0, 0.5411]]}}, "notes_on_the_results": {"notes": ["Through its 6 Se, Mn shares faces with 1 Rh and 1 Ti, edges with 2 Mn, and corners with 6 Rh and 6 Ti. Through its 6 Se, Rh shares a face with 1 Mn, edges with 2 Rh and 4 Ti, and corners with 6 Mn. Through its 6 Se, Ti shares a face with 1 Mn, edges with 4 Rh and 2 Ti, and corners with 6 Mn.", "The formation energy is relative to antiferromagnetic δ-Mn (lower in r²SCAN than its usual form), fcc Rh, ω-Ti (lower in r²SCAN than its usual form) and trigonal Se.", "The MnSe in the mixture lies 40 meV per atom below its usual form, which is in space group Fm-3m (COD 1541251)."]}, "run_times": {"relaxation_and_ground_state": ["The learned potential PET-OMat, first guess at the structure, which DFT may not use (7 atoms): 10 s on 4 vCPUs (Intel Xeon).", "r²SCAN single point (7 atoms, 64 k-points, spin-polarised): 22 s on 4 vCPUs (AMD EPYC).", "r²SCAN single point, 17 runs (spin-polarised): from 15 s (7 atoms, 384 k-points, light settings) to 4.3 min (14 atoms, 384 k-points) on 16 vCPUs, summing to 17 min.", "r²SCAN relaxation, 4 runs (spin-polarised): from 32 s (7 atoms, 288 k-points, 6 steps) to 3.3 min (14 atoms, 180 k-points, 6 steps) on 16 vCPUs (AMD EPYC), summing to 6.2 min.", "r²SCAN single point (14 atoms, 192 k-points, spin-polarised, light settings): 56 s on 16 vCPUs (AMD EPYC).", "r²SCAN single point with band energies, 2 runs (7 atoms, 768 k-points, spin-polarised): 47 s (bands at 14 k-points) and 56 s (bands at 414 k-points) on 16 vCPUs.", "Together these used 6.9 vCPU-hours."]}}